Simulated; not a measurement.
{"material": "amorphous Si₃₃S₆₇", "family": "infrared chalcogenide glasses", "design": {"base": "S", "second": "Si", "second_percent": 33, "third": null, "third_percent": 0, "fourth": null, "fourth_percent": 0}, "nominal_atomic_percent": {"S": 67.0, "Si": 33.0}, "method": "One cell of this glass, which learned potentials quenched from the melt and DFT then relaxed. One cell's values scatter about the glass's. The melts were cooled under a load, which was chosen to bring six trial glasses near their measured densities. So fast a quench leaves more disorder than a real glass has, and the composition may really crystallise or unmix. VASP then calculated the cells in r²SCAN+rVV10 at one k-point, without spin. A learned potential proposes how the ions follow a strain or a field, and directions in which it slides are pinned. That can leave one cell's modulus a fifth too high. The moduli are Voigt's averages, an upper bound. Neighbours are counted within 0.4 Å of the sum of their covalent radii but not across four-membered rings, and their means are over the atoms. The mean bond length averages each kind of bond's median. The formation energy is from the elements' crystals and molecules, with no correction. The electrons' responses are plain r²SCAN's. The spectrum is of independent electrons on a finer mesh, with the empty bands raised by HSE06's shift. Tauc's line is fitted where α is 100,000 to 400,000 per cm. The index is at 1550 nm, from that spectrum alone. The index leaves out the defects' absorption, below the Tauc gap or under 0.25 eV in r²SCAN. A nearly gapless cell's index can be a fifth from the others'.", "check_against_measurements": {"summary": "Against measurements on chalcogenide films and glasses, this method's mean error, and its root-mean-square error in a change, were: density 3% low and 4% (32 cases, and 1 with no value); Young's modulus 14% low and 20% (32 cases); index 7% high and 11% (18 cases); dielectric constant κ 4% high and 24% (8 cases, and 2 with no value); Tauc gap 22% low and 29% (27 cases). Over amorphous materials of all sorts, they were 1% high and 2% for 50 bond lengths, and 1% high and 13% for 53 coordination numbers. Between like materials the Tauc gap did no better than predicting no change. There were too few cases to judge dielectric constant κ. No formation energy or thermal conductivity was compared.", "properties": {"density": {"bar": "met", "least_change_taken_as_resolved": "10%"}, "Young's modulus": {"bar": "missed, with an error in a change of 20%, against a bar of 13% and 44% for predicting no change", "least_change_taken_as_resolved": "22%"}, "refractive index": {"bar": "missed, with an error in a change of 11%, against a bar of 3.5% and 22% for predicting no change", "least_change_taken_as_resolved": "13%"}, "mean bond length": {"bar": "missed, with an error in a change of 2.7% among films, against a bar of 2% and 22% for predicting no change", "least_change_taken_as_resolved": "4%"}, "mean coordination number": {"bar": "missed, with an error in a change of 13% (15% among films), against a bar of 10% and 69% for predicting no change", "least_change_taken_as_resolved": "17%"}}, "failed": {"Tauc gap, between like materials": "an error in a change of 29%, against a bar of 9% and 24% for predicting no change"}}, "atoms_in_the_cell": {"S": 67, "Si": 33}, "density_g_per_cm3": 1.854, "youngs_modulus_gpa": 13.247, "mean_coordination": 2.66, "mean_bond_length_angstrom": 2.138, "formation_energy_ev_per_atom": -0.634, "static_dielectric_constant": 4.799, "refractive_index": 1.867, "tauc_gap_ev": 3.686, "bulk_modulus_gpa": 9.613, "shear_modulus_gpa": 5.214, "electronic_dielectric_constant": 3.584, "hse06_gap_between_levels_at_gamma_ev": 3.363, "failures": [], "structure_from_the_learned_potential": {"cubic_cell_side_angstrom": 13.96, "positions_angstrom": {"S": [[2.414, 6.98, 13.885], [8.055, 12.737, 6.353], [9.316, 11.634, 9.617], [2.555, 2.051, 8.322], [6.461, 6.633, 8.481], [1.002, 4.841, 6.98], [6.983, 2.145, 0.57], [12.629, 1.792, 0.323], [13.563, 7.82, 6.552], [0.221, 10.169, 12.422], [5.966, 12.511, 8.819], [0.548, 0.066, 10.577], [6.823, 3.671, 6.57], [13.444, 10.653, 8.669], [10.456, 9.969, 6.732], [13.139, 13.352, 2.659], [12.929, 2.056, 7.619], [2.261, 10.018, 7.153], [0.501, 3.544, 10.317], [4.58, 9.376, 3.92], [3.19, 11.952, 11.006], [4.457, 1.18, 2.547], [9.825, 0.025, 1.156], [8.365, 10.071, 13.286], [0.573, 10.366, 1.704], [1.405, 3.449, 0.4], [3.214, 12.226, 2.644], [3.435, 10.11, 0.0], [10.561, 11.272, 3.788], [11.295, 10.431, 0.55], [12.104, 5.741, 9.089], [7.795, 7.122, 11.544], [11.295, 4.71, 5.795], [3.219, 1.497, 11.79], [8.934, 13.183, 10.99], [9.326, 4.231, 8.953], [5.837, 7.901, 0.326], [5.531, 6.729, 5.398], [6.326, 9.633, 7.049], [12.029, 4.787, 12.849], [1.539, 13.187, 13.88], [1.224, 13.381, 6.987], [2.175, 5.294, 2.952], [6.4, 3.979, 10.275], [8.681, 0.704, 9.508], [6.495, 12.171, 2.721], [1.043, 7.437, 9.48], [8.029, 1.722, 3.619], [9.709, 3.695, 1.035], [12.718, 4.668, 2.417], [5.493, 4.138, 3.427], [5.763, 10.108, 11.38], [1.039, 2.265, 3.838], [11.509, 13.246, 6.798], [5.303, 13.105, 13.55], [4.633, 4.64, 0.167], [4.555, 12.469, 5.71], [11.374, 1.869, 3.729], [11.068, 7.809, 4.015], [9.831, 7.112, 0.675], [8.518, 5.522, 3.781], [13.271, 7.459, 0.712], [4.299, 6.715, 11.195], [9.292, 6.989, 6.955], [13.582, 10.935, 5.143], [7.93, 9.164, 3.887], [11.244, 8.127, 11.908]], "Si": [[6.19, 11.768, 6.839], [13.855, 6.342, 8.016], [6.204, 6.11, 10.512], [4.899, 13.19, 1.724], [11.676, 0.741, 1.935], [11.81, 3.698, 0.731], [4.802, 11.48, 3.83], [7.281, 4.668, 8.42], [0.613, 11.364, 6.987], [6.239, 8.739, 5.106], [13.34, 0.346, 6.379], [4.476, 11.325, 12.6], [1.752, 1.811, 10.296], [13.295, 0.994, 4.108], [11.582, 11.445, 5.654], [9.897, 9.475, 4.721], [10.547, 5.397, 7.671], [10.031, 6.287, 5.082], [8.798, 1.844, 1.615], [1.51, 11.036, 13.884], [0.726, 3.828, 2.394], [10.112, 8.937, 13.563], [0.636, 8.95, 8.059], [13.208, 9.533, 0.266], [6.775, 5.053, 4.896], [4.423, 6.604, 13.322], [2.16, 13.588, 11.888], [2.667, 5.09, 0.875], [8.029, 12.917, 8.467], [6.857, 8.721, 12.607], [6.256, 2.312, 2.59], [0.739, 3.149, 8.216], [11.626, 6.754, 13.511]]}}, "structure_relaxed_by_dft": {"cubic_cell_side_angstrom": 14.016, "positions_angstrom": {"S": [[2.417, 6.996, 13.932], [8.071, 12.742, 6.351], [9.384, 11.659, 9.587], [2.503, 2.058, 8.399], [6.505, 6.684, 8.518], [0.977, 4.851, 7.048], [7.037, 2.143, 0.607], [12.684, 1.821, 0.36], [13.621, 7.85, 6.561], [0.214, 10.193, 12.497], [5.98, 12.489, 8.827], [0.522, 0.007, 10.633], [6.911, 3.724, 6.594], [13.497, 10.696, 8.672], [10.511, 10.034, 6.722], [13.196, 13.424, 2.685], [12.954, 2.053, 7.628], [2.267, 10.08, 7.164], [0.394, 3.503, 10.371], [4.653, 9.388, 3.88], [3.207, 12.018, 11.068], [4.509, 1.179, 2.564], [9.882, 0.047, 1.202], [8.387, 10.087, 13.361], [0.57, 10.401, 1.719], [1.407, 3.468, 0.423], [3.245, 12.266, 2.643], [3.43, 10.141, 14.011], [10.637, 11.308, 3.769], [11.346, 10.46, 0.544], [12.159, 5.813, 9.122], [7.803, 7.175, 11.585], [11.344, 4.766, 5.832], [3.143, 1.508, 11.86], [8.971, 13.226, 10.935], [9.379, 4.309, 8.995], [5.837, 7.923, 0.312], [5.6, 6.758, 5.435], [6.356, 9.65, 7.041], [12.039, 4.81, 12.943], [1.52, 13.217, 13.942], [1.207, 13.439, 7.04], [2.193, 5.318, 2.956], [6.451, 4.019, 10.291], [8.758, 0.666, 9.413], [6.521, 12.213, 2.712], [1.055, 7.501, 9.479], [8.069, 1.723, 3.659], [9.767, 3.714, 1.125], [12.791, 4.698, 2.439], [5.552, 4.148, 3.449], [5.772, 10.158, 11.453], [1.038, 2.302, 3.874], [11.567, 13.298, 6.774], [5.28, 13.167, 13.612], [4.646, 4.671, 0.187], [4.575, 12.468, 5.699], [11.452, 1.895, 3.77], [11.131, 7.842, 4.032], [9.865, 7.147, 0.706], [8.569, 5.592, 3.816], [13.321, 7.484, 0.711], [4.318, 6.705, 11.243], [9.359, 7.053, 6.988], [13.651, 10.984, 5.15], [7.988, 9.211, 3.904], [11.255, 8.14, 11.982]], "Si": [[6.21, 11.785, 6.843], [13.91, 6.39, 8.04], [6.234, 6.142, 10.543], [4.927, 13.243, 1.733], [11.731, 0.768, 1.978], [11.859, 3.72, 0.772], [4.837, 11.499, 3.818], [7.337, 4.728, 8.45], [0.611, 11.417, 7.004], [6.292, 8.771, 5.105], [13.398, 0.35, 6.397], [4.476, 11.372, 12.669], [1.674, 1.788, 10.359], [13.365, 1.009, 4.132], [11.648, 11.495, 5.638], [9.966, 9.52, 4.718], [10.601, 5.459, 7.705], [10.083, 6.34, 5.118], [8.847, 1.859, 1.661], [1.505, 11.068, 13.95], [0.74, 3.855, 2.415], [10.143, 8.961, 13.642], [0.636, 9.002, 8.049], [13.261, 9.558, 0.284], [6.831, 5.085, 4.915], [4.425, 6.62, 13.373], [2.135, 13.629, 11.95], [2.675, 5.113, 0.88], [8.049, 12.909, 8.469], [6.862, 8.758, 12.664], [6.307, 2.311, 2.622], [0.689, 3.152, 8.274], [11.651, 6.786, 13.596]]}}, "run_times": ["melt and quench on a learned NEP in LAMMPS, and an anneal on PET-MAD-S 1.6, 6 runs (100 atoms): 929 to 1,123 s each on 4 vCPUs (AMD EPYC).", "r²SCAN+rVV10 relaxation in VASP, 6 runs (100 atoms): 242 to 3,933 s each on 16 vCPUs (AMD EPYC, Intel Xeon).", "r²SCAN response to a field in VASP, 4 runs (100 atoms): 1,029 to 2,267 s each on 16 vCPUs (AMD EPYC, Intel Xeon).", "r²SCAN+rVV10 force constants in VASP, 4 runs (100 atoms): 466 to 846 s each on 16 vCPUs (AMD EPYC, Intel Xeon).", "r²SCAN+rVV10 elastic constants in VASP, 5 runs (100 atoms): 807 to 1,679 s each on 16 vCPUs (AMD EPYC).", "HSE06 levels in VASP, 4 runs (100 atoms): 115 to 170 s each on 16 vCPUs (AMD EPYC).", "r²SCAN optical spectrum in VASP, 4 runs (100 atoms): 466 to 582 s each on 16 vCPUs (AMD EPYC, Intel Xeon).", "r²SCAN+rVV10 elastic constants in VASP, with no result: 1,084 s on 16 vCPUs (Intel Xeon)."]}